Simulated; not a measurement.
{"material": "amorphous AlLaO₃ on Ga₂AsSb", "family": "amorphous insulators on silicon, germanium and other cubic channels", "design": {"channel": "Ga2AsSb", "host": "La", "guest": "Al", "share": 0.5, "nitrogen": 0}, "what": "one periodic stack of amorphous AlLaO₃ and Ga₂AsSb(001), with two interfaces", "formula": "Al29Ga48La29As20O99Sb20", "method": "A stack is periodic, with two abrupt interfaces on Ga₂AsSb(001), and has no native oxide, interlayer, hydrogen or fixed charge. Both of the channel's faces end in Ga. The insulator has just enough extra anions to take the electrons of the faces' cut bonds. The channel is an unstrained, ordered cell of eight atoms, and not a random alloy. The insulator was melted and quenched between the faces by the learned potential PET-MAD, with every mass set to 25 u, under restraints that keep the channel whole, its back bonds free of anions, the anions apart and the film unpolarised. Then r²SCAN relaxed it for up to about eight steps at one k-point, with the channel's inner planes held, and lined up the two sides by the potentials at their atoms. The insulator's edges are medians over 6 cells of the glass alone, which PET-MAD quenched and r²SCAN relaxed. They are from PBE0 with 1/ε∞ of exact exchange, in one snapshot of PET-MAD's zero-point and 300 K vibrations. The channel's edges are HSE06's at r²SCAN's lattice, with the valence edge raised as spin–orbit coupling raises r²SCAN's. The code is our DFT code, but for the channel's lattice and spin–orbit shift and the glass's ε∞, which are VASP's.", "check_against_measurements": {"summary": "This method failed its check, against internal photoemission from one group on 12 channels and photoemission from seven groups on silicon. Between channels, a change in the insulator's conduction edge over the channel's valence edge was 0.68 eV off (root mean square), where 0.5 was allowed and predicting no change gives 0.70. A change of insulator was 0.69 eV off for electrons, against 0.64, and 0.87 for holes, against 0.92. Without silica, both were about twice as far off as predicting no change. Against internal photoemission, the conduction edges of insulators other than silica lay 0.5 eV too low on silicon, on average, and 0.5 eV too high on germanium. Barriers for holes were 0.7 eV too high on average, and Al₂O₃'s and HfO₂'s on silicon 0.9 to 2.3 eV too high. Nine of the alloy channels weren't compared, SiGe among them. The channel's gap, which the barrier for electrons subtracts, is unchecked, as are the density, the permittivity and the bonds.", "properties": {}}, "caveats": ["The potential feels no long-range field, and it sets where the ions near the interface end up, and so the interface's dipole. Melting eight pairs again in r²SCAN moved their mean barriers by up to 0.7 eV, and the standard errors leave that out.", "A stack has a gap if r²SCAN gives it over 0.3 eV at its one k-point. The others are averaged in, and the mean is unsound if they are the majority.", "By our own rule, a cell is partly crystallised if its cations' strongest Bragg peak is over half a perfect crystal's. Glassy ones have 0.15 to 0.4 of it, and some lie between.", "The hybrid's gaps of these glasses can miss those of real films by about 2 eV either way. Silica's is 9.9 eV against a measured 8.9 (Afanas'ev and Stesmans, 2000)."], "this_stack": {"electron_barrier_ev": 2.729, "hole_barrier_ev": 3.017, "r2scan_gap_at_one_k_point_ev": 1.375}, "mean_of_all_stacks": {"electron_barrier_ev": 2.768, "hole_barrier_ev": 2.972, "percent_with_a_gap": 90.0}, "partly_crystallised": false, "strongest_bragg_peak_of_the_cations": 0.159, "mean_atom_of_the_channel_faces": {"bonds_to_insulator_anions": 2.0, "bonds_to_insulator_cations": 0.125, "bonds_along_the_face": 0.0, "share_with_under_four_bonds": 0.0}, "largest_force_left_ev_angstrom": 0.045, "quench_ps": 14.7, "structure_from_learned_potential": {"lattice_angstrom": [[11.814, 0.0, 0.0], [0.0, 11.814, 0.0], [0.0, 0.0, 33.591]], "sites_fractional": [["Ga", 0.9737, 0.9464, 0.4444], ["Ga", 0.2514, 0.2867, 0.4294], ["Ga", 0.968, 0.4744, 0.4397], ["Ga", 0.2727, 0.766, 0.4408], ["Ga", 0.4704, 0.9766, 0.4418], ["Ga", 0.7807, 0.2544, 0.4383], ["Ga", 0.5097, 0.4675, 0.4354], ["Ga", 0.7379, 0.7881, 0.4386], ["As", 0.1095, 0.3851, 0.3913], ["Sb", 0.3652, 0.123, 0.3968], ["As", 0.1229, 0.8622, 0.3999], ["Sb", 0.3869, 0.6222, 0.3971], ["As", 0.6337, 0.3549, 0.3941], ["Sb", 0.8944, 0.1138, 0.3945], ["As", 0.6131, 0.8883, 0.3932], ["Sb", 0.8628, 0.6337, 0.4], ["Ga", 0.0094, 0.2466, 0.3492], ["Ga", 0.2329, 0.9956, 0.3531], ["Ga", 0.0068, 0.7449, 0.3532], ["Ga", 0.2434, 0.507, 0.3516], ["Ga", 0.5064, 0.243, 0.3515], ["Ga", 0.7418, 0.0068, 0.3518], ["Ga", 0.51, 0.7501, 0.351], ["Ga", 0.7399, 0.4986, 0.353], ["As", 0.125, 0.125, 0.3077], ["Sb", 0.375, 0.375, 0.3077], ["As", 0.125, 0.625, 0.3077], ["Sb", 0.375, 0.875, 0.3077], ["As", 0.625, 0.125, 0.3077], ["Sb", 0.875, 0.375, 0.3077], ["As", 0.625, 0.625, 0.3077], ["Sb", 0.875, 0.875, 0.3077], ["Ga", 0.0087, 0.0, 0.2638], ["Ga", 0.2413, 0.25, 0.2638], ["Ga", 0.0087, 0.5, 0.2638], ["Ga", 0.2413, 0.75, 0.2638], ["Ga", 0.5087, 0.0, 0.2638], ["Ga", 0.7413, 0.25, 0.2638], ["Ga", 0.5087, 0.5, 0.2638], ["Ga", 0.7413, 0.75, 0.2638], ["As", 0.125, 0.375, 0.2198], ["Sb", 0.375, 0.125, 0.2198], ["As", 0.125, 0.875, 0.2198], ["Sb", 0.375, 0.625, 0.2198], ["As", 0.625, 0.375, 0.2198], ["Sb", 0.875, 0.125, 0.2198], ["As", 0.625, 0.875, 0.2198], ["Sb", 0.875, 0.625, 0.2198], ["Ga", 0.0087, 0.25, 0.1758], ["Ga", 0.2413, 0.0, 0.1758], ["Ga", 0.0087, 0.75, 0.1758], ["Ga", 0.2413, 0.5, 0.1758], ["Ga", 0.5087, 0.25, 0.1758], ["Ga", 0.7413, 0.0, 0.1758], ["Ga", 0.5087, 0.75, 0.1758], ["Ga", 0.7413, 0.5, 0.1758], ["As", 0.125, 0.125, 0.1319], ["Sb", 0.375, 0.375, 0.1319], ["As", 0.125, 0.625, 0.1319], ["Sb", 0.375, 0.875, 0.1319], ["As", 0.625, 0.125, 0.1319], ["Sb", 0.875, 0.375, 0.1319], ["As", 0.625, 0.625, 0.1319], ["Sb", 0.875, 0.875, 0.1319], ["Ga", 0.0131, 0.0025, 0.0873], ["Ga", 0.2478, 0.2389, 0.0887], ["Ga", 0.0082, 0.5062, 0.0875], ["Ga", 0.2413, 0.748, 0.0877], ["Ga", 0.5153, 0.9978, 0.0882], ["Ga", 0.7404, 0.251, 0.0889], ["Ga", 0.5114, 0.5036, 0.0888], ["Ga", 0.7451, 0.745, 0.0859], ["As", 0.1337, 0.3723, 0.0484], ["Sb", 0.3921, 0.1246, 0.0428], ["As", 0.1408, 0.8853, 0.044], ["Sb", 0.3797, 0.628, 0.0432], ["As", 0.6354, 0.3875, 0.0468], ["Sb", 0.8809, 0.1359, 0.0449], ["As", 0.6293, 0.8757, 0.0417], ["Sb", 0.8903, 0.6375, 0.0384], ["Ga", 0.9908, 0.2913, 0.0041], ["Ga", 0.2837, 0.979, 0.9979], ["Ga", 0.0108, 0.7946, 0.9975], ["Ga", 0.2809, 0.454, 0.0064], ["Ga", 0.5085, 0.2797, 0.0038], ["Ga", 0.7746, 0.9847, 0.0039], ["Ga", 0.4844, 0.7849, 0.9973], ["Ga", 0.7669, 0.4914, 1.0], ["O", 0.1628, 0.1677, 0.6762], ["O", 0.0339, 0.697, 0.6114], ["O", 0.1309, 0.5996, 0.553], ["O", 0.4224, 0.4316, 0.6088], ["Al", 0.4247, 0.1592, 0.721], ["Al", 0.055, 0.9212, 0.8255], ["La", 0.8692, 0.9175, 0.9183], ["O", 0.9488, 0.4938, 0.6952], ["Al", 0.1286, 0.1749, 0.8388], ["La", 0.2342, 0.4098, 0.5882], ["O", 0.0963, 0.042, 0.5732], ["La", 0.9539, 0.8351, 0.7433], ["O", 0.8129, 0.0147, 0.8637], ["O", 0.3902, 0.3623, 0.9808], ["O", 0.569, 0.1397, 0.7324], ["Al", 0.633, 0.6423, 0.5081], ["O", 0.0486, 0.6647, 0.746], ["O", 0.8009, 0.2496, 0.9159], ["La", 0.2343, 0.2605, 0.9346], ["O", 0.9083, 0.8106, 0.6696], ["O", 0.0729, 0.9032, 0.878], ["O", 0.2103, 0.2813, 0.485], ["La", 0.5328, 0.0108, 0.6223], ["Al", 0.6918, 0.6666, 0.838], ["O", 0.938, 0.1846, 0.6399], ["La", 0.0359, 0.3316, 0.67], ["O", 0.9138, 0.4303, 0.6158], ["Al", 0.0801, 0.336, 0.5055], ["O", 0.3493, 0.2802, 0.7378], ["O", 0.4162, 0.1558, 0.6677], ["Al", 0.907, 0.7747, 0.619], ["O", 0.2095, 0.8121, 0.669], ["O", 0.1927, 0.3945, 0.8758], ["O", 0.253, 0.0666, 0.954], ["O", 0.8763, 0.3896, 0.981], ["La", 0.7665, 0.4958, 0.6622], ["O", 0.3455, 0.0432, 0.7427], ["O", 0.2749, 0.0063, 0.6257], ["O", 0.5801, 0.5971, 0.6643], ["O", 0.6192, 0.637, 0.8834], ["La", 0.8603, 0.2571, 0.5851], ["O", 0.3529, 0.0326, 0.5479], ["La", 0.4113, 0.4838, 0.6739], ["O", 0.3903, 0.5411, 0.8883], ["La", 0.0164, 0.0105, 0.6524], ["O", 0.7394, 0.3681, 0.5394], ["O", 0.2915, 0.469, 0.5211], ["O", 0.8694, 0.0695, 0.545], ["O", 0.6437, 0.7711, 0.4829], ["O", 0.9684, 0.2652, 0.731], ["O", 0.9187, 0.8787, 0.8101], ["O", 0.0116, 0.481, 0.8247], ["Al", 0.7755, 0.8802, 0.6838], ["O", 0.8415, 0.007, 0.6985], ["O", 0.5187, 0.7, 0.9523], ["Al", 0.9262, 0.5575, 0.8613], ["O", 0.2165, 0.4901, 0.9584], ["O", 0.0145, 0.6711, 0.8708], ["La", 0.7008, 0.9716, 0.5167], ["Al", 0.6576, 0.6776, 0.9326], ["O", 0.5235, 0.0355, 0.4903], ["O", 0.9044, 0.9061, 0.9869], ["O", 0.3839, 0.3748, 0.449], ["O", 0.0069, 0.0152, 0.4917], ["O", 0.9451, 0.4413, 0.8955], ["O", 0.6093, 0.143, 0.8882], ["La", 0.9312, 0.5517, 0.5649], ["Al", 0.52, 0.2359, 0.8627], ["O", 0.7232, 0.4926, 0.7332], ["O", 0.7729, 0.5878, 0.5171], ["Al", 0.2902, 0.854, 0.6288], ["O", 0.0334, 0.2685, 0.9504], ["O", 0.2433, 0.7483, 0.8864], ["O", 0.3604, 0.8585, 0.9728], ["Al", 0.3362, 0.418, 0.8645], ["Al", 0.2819, 0.1462, 0.6475], ["O", 0.6955, 0.5426, 0.9545], ["O", 0.3239, 0.6725, 0.7906], ["O", 0.5878, 0.6136, 0.8044], ["La", 0.2881, 0.8453, 0.7377], ["O", 0.4078, 0.3041, 0.8899], ["La", 0.7651, 0.1557, 0.7339], ["Al", 0.2371, 0.0716, 0.5776], ["Al", 0.7829, 0.9292, 0.822], ["La", 0.5826, 0.4027, 0.7885], ["O", 0.1422, 0.8356, 0.7955], ["O", 0.7683, 0.1471, 0.4791], ["O", 0.5353, 0.6637, 0.5462], ["O", 0.4678, 0.5083, 0.742], ["O", 0.4373, 0.8381, 0.6277], ["O", 0.2419, 0.6908, 0.4871], ["Al", 0.2881, 0.35, 0.7792], ["O", 0.2195, 0.1392, 0.8775], ["O", 0.2503, 0.8013, 0.5812], ["O", 0.8107, 0.584, 0.8328], ["La", 0.5683, 0.3409, 0.577], ["Al", 0.1867, 0.5674, 0.5061], ["La", 0.3025, 0.6498, 0.9427], ["O", 0.0826, 0.7647, 0.949], ["O", 0.7511, 0.7983, 0.7264], ["La", 0.1344, 0.6389, 0.8063], ["La", 0.602, 0.7254, 0.6103], ["O", 0.5957, 0.2648, 0.9587], ["O", 0.4182, 0.9109, 0.8478], ["Al", 0.74, 0.4527, 0.4972], ["O", 0.577, 0.8965, 0.5639], ["O", 0.0836, 0.0592, 0.811], ["La", 0.897, 0.444, 0.7608], ["O", 0.7317, 0.0375, 0.7896], ["Al", 0.3366, 0.5685, 0.7539], ["O", 0.6141, 0.3577, 0.8586], ["Al", 0.4651, 0.118, 0.5301], ["La", 0.5565, 0.4422, 0.9171], ["La", 0.1471, 0.132, 0.7458], ["O", 0.7341, 0.0426, 0.9548], ["O", 0.8276, 0.4029, 0.4577], ["O", 0.0862, 0.9629, 0.72], ["O", 0.8357, 0.8892, 0.4619], ["O", 0.3087, 0.6369, 0.7082], ["La", 0.1148, 0.6326, 0.6798], ["O", 0.3797, 0.4117, 0.8149], ["La", 0.5997, 0.6827, 0.7372], ["Al", 0.9096, 0.1279, 0.4979], ["O", 0.8034, 0.6684, 0.6091], ["Al", 0.1182, 0.7426, 0.5694], ["O", 0.3757, 0.8676, 0.4632], ["O", 0.7621, 0.7756, 0.9309], ["O", 0.0046, 0.2466, 0.8545], ["O", 0.4759, 0.8307, 0.7571], ["Al", 0.9086, 0.338, 0.9324], ["O", 0.2028, 0.467, 0.6532], ["O", 0.4306, 0.2623, 0.5243], ["O", 0.6904, 0.8141, 0.8281], ["Al", 0.9888, 0.9597, 0.5508], ["O", 0.0697, 0.4819, 0.4842], ["O", 0.1901, 0.2584, 0.801], ["O", 0.6695, 0.8893, 0.6481], ["O", 0.696, 0.3339, 0.6272], ["Al", 0.0966, 0.7654, 0.8973], ["O", 0.5074, 0.1921, 0.8141], ["O", 0.2629, 0.2084, 0.5996], ["Al", 0.6818, 0.1677, 0.9333], ["La", 0.2842, 0.9639, 0.8941], ["O", 0.9712, 0.2551, 0.4899], ["O", 0.9179, 0.9097, 0.5979], ["La", 0.7872, 0.2012, 0.846], ["O", 0.0588, 0.362, 0.5561], ["O", 0.6009, 0.5076, 0.4808], ["Al", 0.3413, 0.3484, 0.4979], ["La", 0.4422, 0.719, 0.8431], ["O", 0.5728, 0.1347, 0.5671], ["O", 0.0321, 0.8202, 0.5386], ["La", 0.4066, 0.823, 0.5329], ["Al", 0.0526, 0.3833, 0.8614], ["O", 0.2221, 0.4762, 0.7621], ["La", 0.5208, 0.0065, 0.7918], ["O", 0.7668, 0.3001, 0.7853]]}, "structure_after_r2scan": {"lattice_angstrom": [[11.814, 0.0, 0.0], [0.0, 11.814, 0.0], [0.0, 0.0, 33.591]], "sites_fractional": [["Ga", 0.9711, 0.9408, 0.4451], ["Ga", 0.2463, 0.2841, 0.4276], ["Ga", 0.9626, 0.4721, 0.4386], ["Ga", 0.2684, 0.7616, 0.4406], ["Ga", 0.4652, 0.9728, 0.4417], ["Ga", 0.7825, 0.2506, 0.439], ["Ga", 0.5036, 0.4629, 0.4341], ["Ga", 0.7343, 0.7859, 0.4384], ["As", 0.1056, 0.3849, 0.3901], ["Sb", 0.3621, 0.1207, 0.3965], ["As", 0.1196, 0.859, 0.3999], ["Sb", 0.3856, 0.6209, 0.3969], ["As", 0.6319, 0.3511, 0.394], ["Sb", 0.8931, 0.1105, 0.3948], ["As", 0.6101, 0.8881, 0.3932], ["Sb", 0.8588, 0.6322, 0.3998], ["Ga", 0.007, 0.2435, 0.349], ["Ga", 0.2303, 0.9933, 0.353], ["Ga", 0.0045, 0.7425, 0.3529], ["Ga", 0.2424, 0.5064, 0.3514], ["Ga", 0.5043, 0.2405, 0.3514], ["Ga", 0.7403, 0.0056, 0.3519], ["Ga", 0.5091, 0.7489, 0.3509], ["Ga", 0.7372, 0.4964, 0.353], ["As", 0.125, 0.125, 0.3077], ["Sb", 0.375, 0.375, 0.3077], ["As", 0.125, 0.625, 0.3077], ["Sb", 0.375, 0.875, 0.3077], ["As", 0.625, 0.125, 0.3077], ["Sb", 0.875, 0.375, 0.3077], ["As", 0.625, 0.625, 0.3077], ["Sb", 0.875, 0.875, 0.3077], ["Ga", 0.0087, 0.0, 0.2638], ["Ga", 0.2413, 0.25, 0.2638], ["Ga", 0.0087, 0.5, 0.2638], ["Ga", 0.2413, 0.75, 0.2638], ["Ga", 0.5087, 0.0, 0.2638], ["Ga", 0.7413, 0.25, 0.2638], ["Ga", 0.5087, 0.5, 0.2638], ["Ga", 0.7413, 0.75, 0.2638], ["As", 0.125, 0.375, 0.2198], ["Sb", 0.375, 0.125, 0.2198], ["As", 0.125, 0.875, 0.2198], ["Sb", 0.375, 0.625, 0.2198], ["As", 0.625, 0.375, 0.2198], ["Sb", 0.875, 0.125, 0.2198], ["As", 0.625, 0.875, 0.2198], ["Sb", 0.875, 0.625, 0.2198], ["Ga", 0.0087, 0.25, 0.1758], ["Ga", 0.2413, 0.0, 0.1758], ["Ga", 0.0087, 0.75, 0.1758], ["Ga", 0.2413, 0.5, 0.1758], ["Ga", 0.5087, 0.25, 0.1758], ["Ga", 0.7413, 0.0, 0.1758], ["Ga", 0.5087, 0.75, 0.1758], ["Ga", 0.7413, 0.5, 0.1758], ["As", 0.125, 0.125, 0.1319], ["Sb", 0.375, 0.375, 0.1319], ["As", 0.125, 0.625, 0.1319], ["Sb", 0.375, 0.875, 0.1319], ["As", 0.625, 0.125, 0.1319], ["Sb", 0.875, 0.375, 0.1319], ["As", 0.625, 0.625, 0.1319], ["Sb", 0.875, 0.875, 0.1319], ["Ga", 0.0117, 0.0034, 0.0873], ["Ga", 0.2462, 0.2395, 0.0885], ["Ga", 0.0069, 0.507, 0.0875], ["Ga", 0.24, 0.7485, 0.0873], ["Ga", 0.5134, 0.9991, 0.0886], ["Ga", 0.7385, 0.2523, 0.0889], ["Ga", 0.5101, 0.5048, 0.0891], ["Ga", 0.7439, 0.7448, 0.086], ["As", 0.1288, 0.3717, 0.0486], ["Sb", 0.388, 0.1227, 0.0428], ["As", 0.1355, 0.8838, 0.0439], ["Sb", 0.378, 0.6264, 0.0434], ["As", 0.6299, 0.3863, 0.0469], ["Sb", 0.8779, 0.1359, 0.0452], ["As", 0.6244, 0.8746, 0.043], ["Sb", 0.8855, 0.6343, 0.0383], ["Ga", 0.9847, 0.2917, 0.0043], ["Ga", 0.2787, 0.9767, 0.9981], ["Ga", 0.0001, 0.7937, 0.998], ["Ga", 0.2733, 0.4561, 0.0064], ["Ga", 0.4992, 0.2808, 0.0039], ["Ga", 0.7657, 0.9862, 0.0056], ["Ga", 0.4817, 0.7842, 0.9979], ["Ga", 0.7599, 0.4884, 0.9997], ["O", 0.1501, 0.1585, 0.6749], ["O", 0.0202, 0.6884, 0.6094], ["O", 0.1199, 0.5912, 0.5516], ["O", 0.408, 0.4251, 0.6077], ["Al", 0.4112, 0.1535, 0.7198], ["Al", 0.0386, 0.9138, 0.8249], ["La", 0.8646, 0.917, 0.9197], ["O", 0.9351, 0.483, 0.6946], ["Al", 0.1126, 0.1668, 0.8385], ["La", 0.2203, 0.4024, 0.5862], ["O", 0.0875, 0.0275, 0.5743], ["La", 0.9363, 0.8298, 0.743], ["O", 0.7971, 0.0053, 0.8644], ["O", 0.378, 0.359, 0.9814], ["O", 0.556, 0.1405, 0.7317], ["Al", 0.6248, 0.6387, 0.5068], ["O", 0.0337, 0.6605, 0.7435], ["O", 0.7908, 0.2469, 0.9164], ["La", 0.2265, 0.2557, 0.9342], ["O", 0.8948, 0.8022, 0.6678], ["O", 0.0589, 0.8977, 0.877], ["O", 0.203, 0.2765, 0.4827], ["La", 0.5175, 0.0047, 0.6211], ["Al", 0.6804, 0.6586, 0.8375], ["O", 0.9232, 0.1744, 0.6388], ["La", 0.0223, 0.3223, 0.6684], ["O", 0.9032, 0.4204, 0.6147], ["Al", 0.0703, 0.3284, 0.5022], ["O", 0.3349, 0.2721, 0.7377], ["O", 0.4037, 0.1517, 0.6667], ["Al", 0.8934, 0.766, 0.6172], ["O", 0.1953, 0.8068, 0.6673], ["O", 0.182, 0.3894, 0.8756], ["O", 0.2464, 0.0645, 0.9545], ["O", 0.8685, 0.3857, 0.9813], ["La", 0.7531, 0.4885, 0.6614], ["O", 0.3349, 0.0344, 0.7408], ["O", 0.2698, 0.9995, 0.6243], ["O", 0.5665, 0.5906, 0.6638], ["O", 0.611, 0.6298, 0.8835], ["La", 0.8425, 0.2483, 0.5847], ["O", 0.3435, 0.0262, 0.5465], ["La", 0.3957, 0.4768, 0.6728], ["O", 0.3824, 0.536, 0.887], ["La", 0.0034, 0.0004, 0.6512], ["O", 0.7302, 0.3655, 0.5379], ["O", 0.2827, 0.4636, 0.5199], ["O", 0.8626, 0.0647, 0.5441], ["O", 0.6375, 0.7677, 0.4818], ["O", 0.9542, 0.2541, 0.7299], ["O", 0.9018, 0.8694, 0.8102], ["O", 0.9981, 0.4728, 0.8242], ["Al", 0.7621, 0.8714, 0.6821], ["O", 0.8287, 0.9965, 0.698], ["O", 0.5191, 0.703, 0.9529], ["Al", 0.9174, 0.5532, 0.8616], ["O", 0.2096, 0.4985, 0.9595], ["O", 0.0132, 0.6615, 0.8703], ["La", 0.6924, 0.9668, 0.5161], ["Al", 0.6546, 0.675, 0.9316], ["O", 0.5172, 0.0335, 0.4898], ["O", 0.8933, 0.9051, 0.9897], ["O", 0.378, 0.3715, 0.4478], ["O", 0.0035, 0.0093, 0.4925], ["O", 0.9354, 0.4371, 0.8957], ["O", 0.5981, 0.1411, 0.8897], ["La", 0.9193, 0.5413, 0.5635], ["Al", 0.5084, 0.23, 0.8627], ["O", 0.7094, 0.48, 0.7318], ["O", 0.7645, 0.5844, 0.5158], ["Al", 0.2779, 0.8466, 0.6273], ["O", 0.0266, 0.2679, 0.9508], ["O", 0.235, 0.7508, 0.8878], ["O", 0.3569, 0.8567, 0.9743], ["Al", 0.3257, 0.4133, 0.8639], ["Al", 0.2699, 0.1393, 0.6462], ["O", 0.6893, 0.5397, 0.9543], ["O", 0.3064, 0.6606, 0.7908], ["O", 0.5787, 0.6021, 0.8036], ["La", 0.2699, 0.8368, 0.7374], ["O", 0.3977, 0.3002, 0.8898], ["La", 0.7541, 0.1451, 0.7344], ["Al", 0.2273, 0.0636, 0.5764], ["Al", 0.766, 0.9194, 0.823], ["La", 0.5674, 0.3875, 0.7861], ["O", 0.1255, 0.8293, 0.7944], ["O", 0.7625, 0.142, 0.4788], ["O", 0.5266, 0.6578, 0.5448], ["O", 0.4513, 0.4999, 0.7409], ["O", 0.4247, 0.8286, 0.6257], ["O", 0.2343, 0.6864, 0.4866], ["Al", 0.2727, 0.3414, 0.779], ["O", 0.2036, 0.133, 0.8774], ["O", 0.2376, 0.7925, 0.5801], ["O", 0.8041, 0.5846, 0.8327], ["La", 0.5548, 0.3382, 0.5749], ["Al", 0.1784, 0.562, 0.5049], ["La", 0.305, 0.6481, 0.9406], ["O", 0.0641, 0.7716, 0.9484], ["O", 0.7353, 0.7889, 0.7243], ["La", 0.1168, 0.632, 0.8046], ["La", 0.5902, 0.719, 0.6094], ["O", 0.5881, 0.2661, 0.9596], ["O", 0.4048, 0.9111, 0.8458], ["Al", 0.7312, 0.4498, 0.4958], ["O", 0.5665, 0.8905, 0.5625], ["O", 0.0653, 0.0524, 0.8104], ["La", 0.8849, 0.4315, 0.7598], ["O", 0.7173, 0.0273, 0.7899], ["Al", 0.3198, 0.5591, 0.7532], ["O", 0.6035, 0.3508, 0.8568], ["Al", 0.4554, 0.113, 0.5293], ["La", 0.5528, 0.4391, 0.9148], ["La", 0.1317, 0.1246, 0.745], ["O", 0.723, 0.0423, 0.9568], ["O", 0.8225, 0.4021, 0.4572], ["O", 0.0714, 0.9555, 0.7196], ["O", 0.8323, 0.8853, 0.4621], ["O", 0.2912, 0.63, 0.7079], ["La", 0.0988, 0.6256, 0.6782], ["O", 0.3657, 0.4022, 0.8142], ["La", 0.5859, 0.6714, 0.7366], ["Al", 0.9045, 0.1215, 0.4969], ["O", 0.7896, 0.6594, 0.6081], ["Al", 0.1057, 0.734, 0.5677], ["O", 0.3707, 0.8638, 0.4629], ["O", 0.7639, 0.7677, 0.9278], ["O", 0.9913, 0.2409, 0.8551], ["O", 0.4588, 0.8162, 0.7606], ["Al", 0.8999, 0.3344, 0.9324], ["O", 0.1873, 0.4593, 0.6511], ["O", 0.4201, 0.2567, 0.5232], ["O", 0.6698, 0.8063, 0.8275], ["Al", 0.9796, 0.9508, 0.5498], ["O", 0.0628, 0.4764, 0.4827], ["O", 0.1749, 0.2491, 0.8005], ["O", 0.6558, 0.8837, 0.6468], ["O", 0.6821, 0.3295, 0.6249], ["Al", 0.087, 0.7616, 0.8974], ["O", 0.4955, 0.1845, 0.8144], ["O", 0.2488, 0.2011, 0.5984], ["Al", 0.6718, 0.1663, 0.9344], ["La", 0.2739, 0.9602, 0.8936], ["O", 0.9662, 0.246, 0.4831], ["O", 0.9035, 0.9005, 0.5958], ["La", 0.7737, 0.193, 0.8466], ["O", 0.0455, 0.3509, 0.5527], ["O", 0.5928, 0.504, 0.4795], ["Al", 0.3329, 0.3439, 0.4964], ["La", 0.4347, 0.7208, 0.8379], ["O", 0.5612, 0.1304, 0.567], ["O", 0.0203, 0.8113, 0.5367], ["La", 0.3961, 0.8166, 0.5323], ["Al", 0.0415, 0.3773, 0.8613], ["O", 0.2058, 0.4662, 0.7614], ["La", 0.5066, 0.0007, 0.7903], ["O", 0.7549, 0.2901, 0.7853]]}, "definitions": "The barrier for holes is the channel's valence edge less the insulator's, and that for electrons is the insulator's conduction edge less the channel's. By our own rule, the glass's valence edge passes over one filled level for every 20 anions, which in oxides usually puts it 0.2 to 0.7 eV under the highest, and with nitrogen can put it further. Its conduction edge passes over up to as many empty levels that are spread over fewer than ten atoms.", "run_times": ["r²SCAN and HSE06 on the channel's crystal in our DFT code (8 atoms): 91 s on 16 vCPUs (AMD EPYC).", "melt, quench and vibrations of the glass with PET-MAD, 6 runs (105 atoms): 854 to 948 s each on 4 vCPUs (Intel Xeon).", "r²SCAN relaxation of the glass in our DFT code, 6 runs (105 atoms): 147 to 746 s each on 16 vCPUs (AMD EPYC, Intel Xeon).", "levels of the glass in our DFT code, once with HSE06 and twice with dielectric-dependent PBE0, 6 runs (105 atoms): 318 to 396 s each on 16 vCPUs (AMD EPYC, Intel Xeon).", "melt and quench of the insulator on the channel with PET-MAD, 10 runs (245 atoms): 863 to 1,622 s each on 16 vCPUs (AMD EPYC, Intel Xeon).", "r²SCAN relaxation of the stack in our DFT code, 10 runs (245 atoms): 279 to 621 s each on 16 vCPUs (AMD EPYC, Intel Xeon)."]}